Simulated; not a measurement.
{"formula": "Li2BaGeSe2S2", "space_group": "C2", "property": "orbital make-up of the electronic states", "method": {"name": "r²SCAN, with Löwdin's projections of the states", "program": "our DFT code", "known_error": "In our tests on 61 crystals, our DFT code and VASP agreed within 0.05 eV on a centre and 1 point on a share nine times in ten, but another choice of orbitals often changes a share by 10 to 60% of itself, and typically moves a centre by 0.1 eV, or by 0.3 for an early metal's d and 0.7 for a metal's p."}, "notes": ["Our DFT code projects the states on free atoms' orbitals, made orthogonal by Löwdin's method, and our own script averages over energy, so counts and shares are approximate.", "A shell's centre is the mean energy of the middle 80% of its filled states, over all its element's atoms, and its marks are the means around their 10% and 90% points. Its count includes its share of the bonds, so a formally empty shell has one too.", "Energies are from the valence-band top, and states are counted down to −17 eV. A shell may have gaps between its marks, so its centre is a mean and needn't be a level. Weight in a distant band can pull a mark far out, and the centre too.", "The shares of the highest filled and the lowest empty state are means over any states that are degenerate with them. Those within 0.3 eV can differ, since a flatter band nearby can outweigh that state.", "The rest of the states lies in shells that aren't named, such as most elements' outer s, or in no orbital, as between the atoms. Most metals' empty p shells aren't projected on, so their neighbours' counts and shares take in part of that weight.", "The empty d shell of Ba is projected on for the shares, and not for the counts.", "The d shell of Ba is wide enough to take in part of the neighbours' states, so its weight in the filled states can be too high.", "These states are calculated without spin–orbit coupling, which would split Ba 5p and Se 4p.", "The remaining notes are on the crystal's structure and ground state.", "The gap in r²SCAN is typically 20 to 30% too narrow, by our tests."], "structure": {"cell": {"a": 10.67, "b": 6.833, "c": 6.833, "beta": 128.83}, "sites": [["Li", "4c", 0.2493, 0, 0.2664], ["Ba", "2a", 0, 0.492, 0], ["Ge", "2b", 0, 0.0147, 0.5], ["Se", "4c", 0.1585, 0.8108, 0.8554], ["S", "4c", 0.1605, 0.1971, 0.4711]], "relaxed_in": "r²SCAN", "starting_structure": "a calculated one from the Open Quantum Materials Database"}, "values": {"filled_shells": {"Ba 5p": {"electrons_per_atom": 6.0, "centre_eV": -12.13, "lower_mark_eV": -12.7, "upper_mark_eV": -11.4}, "Ge 4s": {"electrons_per_atom": 1.2, "centre_eV": -9.48, "lower_mark_eV": -13.6, "upper_mark_eV": -7.0}, "Ge 4p": {"electrons_per_atom": 2.2, "centre_eV": null, "lower_mark_eV": null, "upper_mark_eV": -2.6}, "Se 4p": {"electrons_per_atom": 4.9, "centre_eV": -1.61, "lower_mark_eV": -4.1, "upper_mark_eV": -0.5}, "S 3p": {"electrons_per_atom": 5.0, "centre_eV": -1.99, "lower_mark_eV": -4.4, "upper_mark_eV": -0.7}}, "shares_within_0.3_eV_of_the_valence_band_top_percent": {"Se 4p": 76, "S 3p": 20, "Ba 5d": 1, "Ge 4p": 1, "the rest": 2}, "shares_within_0.3_eV_of_the_conduction_band_bottom_percent": {"Ge 4s": 30, "Ba 5d": 25, "Se 4p": 19, "S 3p": 16, "the rest": 8}, "shares_of_the_highest_filled_state_percent": {"Se 4p": 73, "S 3p": 25, "the rest": 1}, "shares_of_the_lowest_empty_state_percent": {"Ge 4s": 31, "Ba 5d": 29, "Se 4p": 18, "S 3p": 15, "the rest": 8}}, "ground_state": {"method": "r²SCAN", "program": "our DFT code", "energy_above_hull_meV_per_atom": 5, "magnetic_order": "none"}, "notes_on_the_results": {"notes": ["Part of Ge 4p lies far down, among the s bands, which pull its lower mark down to −12.3 eV, and can pull its centre too, which comes out at −5.67 eV, so neither is given as a value.", "The highest energy at which Ba 5p holds most of the states is −11.24 eV, and the next band begins 4.15 eV above that."]}, "run_times": {"this_property": ["Our DFT code, r²SCAN single point with density of states, 2 runs (8 atoms, 5×5×5 k-mesh, 12×12×12 k-mesh for the density of states): 35 to 61 s each on 16 vCPUs.", "Of these, the runs added for the analysis of the shells (methods run: r²SCAN) used 9.3 vCPU-minutes.", "Of these, the runs added for the analysis of the band edges (methods run: r²SCAN) used 16 vCPU-minutes.", "A calculation may also rest on runs that weren't added for it."]}}